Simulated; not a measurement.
{"formula": "Sc11Nb3O24", "space_group": "P1", "property": "point defect", "of": {"defect": "Sc vacancy", "site": ["Sc", "1a", 0.3013, 0.6387, 0.8267]}, "method": {"name": "r²SCAN supercell at one k-point, searched from several starting structures in PBEsol, corrected for its size, and set against HSE06's band edges", "program": "VASP 6.6.1, with our DFT code for the band edges and the permittivity, and pydefect 0.10.1 for the correction"}, "notes": ["Charges from +3 to −3 were calculated, in a supercell of 228 atoms whose images lie 9.3 Å apart. There, at one mean-value k-point, away from Γ, VASP relaxed 69 defect structures with PBEsol, and then, with r²SCAN, the best at each charge that the defect held. A relaxation stops, often at its first step in the second functional, once it is predicted to gain under 4 meV more in the first or 8 meV in the second, and that gain is counted. One that runs out of steps may have up to 50 meV left. The size correction (after Kumagai and Oba) uses a static permittivity of 24 to 32 by axis. Of three sites it is on the one that is lowest at a charge of −3, by 0.69 and 1.13 eV in PBEsol. Its other charges were started only there, and on another site its levels may differ. Of the 22 sites that Sc has, only three were calculated.", "Only the nearest neighbours are listed, so longer bonds may be left out.", "The remaining notes are on the crystal's structure and ground state.", "In a wide-gap oxide of Ti, V, Nb, Ta, Mo or W, the gap in r²SCAN is typically 0 to 15% below the measured edge of absorption, by our tests."], "caution": "Some of these results are doubtful; see the notes after them.", "structure": {"cell": {"a": 6.071, "b": 6.115, "c": 23.563, "alpha": 92.93, "beta": 92.93, "gamma": 99.26}, "sites": [["Sc", "1a", 0, 0, 0], ["Sc", "1a", 0.0055, 0.8263, 0.1546], ["Sc", "1a", 0.0232, 0.6618, 0.3032], ["Sc", "1a", 0.0427, 0.3941, 0.5692], ["Sc", "1a", 0.0479, 0.1536, 0.8674], ["Sc", "1a", 0.2276, 0.7498, 0.687], ["Sc", "1a", 0.234, 0.5146, 0.9823], ["Sc", "1a", 0.2733, 0.8998, 0.5533], ["Sc", "1a", 0.2733, 0.4138, 0.1175], ["Sc", "1a", 0.3013, 0.6387, 0.8267], ["Sc", "1a", 0.477, 0.0064, 0.9364], ["Sc", "1a", 0.4869, 0.7766, 0.2312], ["Sc", "1a", 0.5118, 0.5088, 0.4986], ["Sc", "1a", 0.5145, 0.1569, 0.8043], ["Sc", "1a", 0.5517, 0.6571, 0.3664], ["Sc", "1a", 0.7315, 0.2608, 0.1857], ["Sc", "1a", 0.7381, 0.0229, 0.4815], ["Sc", "1a", 0.7719, 0.4114, 0.0548], ["Sc", "1a", 0.8048, 0.1451, 0.326], ["Sc", "1a", 0.8108, 0.91, 0.6149], ["Sc", "1a", 0.9805, 0.5099, 0.4354], ["Sc", "1a", 0.9827, 0.2716, 0.7312], ["Nb", "1a", 0.2561, 0.2452, 0.2491], ["Nb", "1a", 0.2724, 0.0849, 0.404], ["Nb", "1a", 0.5113, 0.3189, 0.6517], ["Nb", "1a", 0.5437, 0.8928, 0.0755], ["Nb", "1a", 0.7535, 0.7491, 0.7492], ["Nb", "1a", 0.7675, 0.5817, 0.9041], ["O", "1a", 0.0245, 0.6197, 0.7584], ["O", "1a", 0.0499, 0.5076, 0.8791], ["O", "1a", 0.0536, 0.7042, 0.608], ["O", "1a", 0.0845, 0.3039, 0.0453], ["O", "1a", 0.1282, 0.1694, 0.172], ["O", "1a", 0.1532, 0.1177, 0.3217], ["O", "1a", 0.1628, 0.7614, 0.3865], ["O", "1a", 0.1593, 0.8335, 0.2342], ["O", "1a", 0.1938, 0.6028, 0.5061], ["O", "1a", 0.2252, 0.2024, 0.946], ["O", "1a", 0.2327, 0.407, 0.6796], ["O", "1a", 0.2357, 0.3003, 0.7982], ["O", "1a", 0.2945, 0.865, 0.0103], ["O", "1a", 0.2966, 0.9541, 0.8564], ["O", "1a", 0.3054, 0.7625, 0.1238], ["O", "1a", 0.3386, 0.536, 0.2941], ["O", "1a", 0.3734, 0.4078, 0.4135], ["O", "1a", 0.388, 0.0683, 0.4811], ["O", "1a", 0.4028, 0.0089, 0.6422], ["O", "1a", 0.4027, 0.3687, 0.5769], ["O", "1a", 0.4438, 0.8414, 0.7572], ["O", "1a", 0.4663, 0.6496, 0.9218], ["O", "1a", 0.4731, 0.4564, 0.1962], ["O", "1a", 0.4883, 0.555, 0.0481], ["O", "1a", 0.5304, 0.1952, 0.1043], ["O", "1a", 0.5327, 0.1291, 0.2585], ["O", "1a", 0.5559, 0.0115, 0.3788], ["O", "1a", 0.5919, 0.8156, 0.5481], ["O", "1a", 0.6299, 0.6677, 0.6707], ["O", "1a", 0.6456, 0.3273, 0.7331], ["O", "1a", 0.6525, 0.6142, 0.822], ["O", "1a", 0.6539, 0.2591, 0.8876], ["O", "1a", 0.6823, 0.0989, 0.0081], ["O", "1a", 0.6976, 0.9175, 0.1693], ["O", "1a", 0.7291, 0.71, 0.446], ["O", "1a", 0.7413, 0.8057, 0.296], ["O", "1a", 0.791, 0.3635, 0.505], ["O", "1a", 0.8019, 0.4606, 0.3561], ["O", "1a", 0.8102, 0.2613, 0.632], ["O", "1a", 0.8316, 0.0376, 0.7946], ["O", "1a", 0.852, 0.8461, 0.0719], ["O", "1a", 0.8632, 0.9067, 0.9145], ["O", "1a", 0.8897, 0.568, 0.9808], ["O", "1a", 0.9134, 0.488, 0.1365], ["O", "1a", 0.9455, 0.3479, 0.2563], ["O", "1a", 0.9725, 0.1528, 0.421], ["O", "1a", 0.9734, 0.9499, 0.6994], ["O", "1a", 0.998, 0.0534, 0.5482]], "relaxed_in": "r²SCAN", "starting_structure": "a calculated one from the Materials Project"}, "values": {"stable_charges": null, "transition_levels": null, "formation_energy_with_fermi_level_at_valence_band_top_eV": null, "formation_energy_with_fermi_level_in_mid_gap_eV": null}, "ground_state": {"method": "r²SCAN", "program": "our DFT code", "energy_above_hull_meV_per_atom": 12, "magnetic_order": "none"}, "notes_on_the_results": {"notes": ["The band edges are HSE06's, by our DFT code, 4.5 eV apart. Aligned by the mean electrostatic potential, HSE06's valence-band top lies 0.66 eV below r²SCAN's, and its conduction-band bottom 0.42 eV above r²SCAN's, whose gap is 3.45 eV with the supercell's settings. Unless it is said below, a deep level stays put while those edges move, so its depth changes by that edge's shift.", "The defect's levels aren't settled, since at a charge of +1 and −1 a run didn't finish or didn't settle.", "The study goes on without counting those runs of the defect, so none of the numbers below is settled. That leaves no calculated state at a charge of +1, though one there may be stable. It may lie far lower, so any formation energy below may be far too high, and any charge beyond those that were calculated is a guess. As the Fermi level rises through the gap, the defect's charge goes from +3 to +2, then 0, then −3. (+3/+2) lies 0.10 eV above the valence-band top and 4.42 eV below the conduction-band bottom. (+2/0) isn't settled: at a charge of +1, a state that holds its electron may be missing. Whatever that state's energy, the charges +2 and 0 cross 0.76 eV above the valence-band top and 3.76 eV below the conduction-band bottom. The charge of 0 may not be stable at all, since the state at a charge of +1 may lie lower. (0/−3) lies 1.57 eV above the valence-band top and 2.95 eV below the conduction-band bottom. It takes more than one electron at once (negative U), and there the charge −1 lies 0.16 eV higher and −2 lies 0.17 eV higher with its hole self-trapped (and its self-interaction taken out).", "At a charge of −3, its 7 nearest O (at first 2.02 to 2.40 Å away) move by up to 0.3 Å outwards. At a charge of 0, with one unpaired electron and 88% of the atoms' spin on two O, one O atom nearby moves 1.0 Å, and then has 1 O at 1.34 Å, while one other O atom moves 0.8 Å. At a charge of +2, with one unpaired electron and 86% of the atoms' spin on three O, one O atom nearby moves 1.7 Å towards the site, and then has 2 O at 1.33 to 1.39 Å. At a charge of +3, one O atom nearby moves 1.9 Å, into the empty site, and then has 2 O at 1.42 Å, while one other O atom moves 1.2 Å towards the site, and 4 atoms have between them formed 3 O–O bonds of 1.41 to 1.49 Å.", "Formation energy, not settled: 2.36 eV with the Fermi level in mid-gap (2.81 eV at the valence-band top and −4.42 eV at the conduction-band bottom), under the conditions of growth that favour the defect most, with a chemical potential, counted from the element at 0 K, of −7.99 eV for Sc, in equilibrium with O₂ gas at 1000 K and 1 bar and solid Sc₂O₃ from the Materials Project. Under the conditions that favour it least, it costs 4.22 eV more. Where the energy is below zero, the defect would form until it had moved the Fermi level. These energies put the crystal 12 meV per atom above its competing phases of other formulas, which is within the functional's error, so it is taken as level with them, which narrows the chemical potentials' range or fixes them.", "At a charge of 0 the defect can capture an electron from the conduction-band bottom, which frees 2.79 eV. Its luminescence isn't settled, since its levels aren't, so these numbers are only for information. The atoms then move, by 2.8 amu^½ Å in mass-weighted distance, and give 1.37 eV to phonons, so the emission peaks at 1.41 eV. Of that relaxation, 0.16 eV is the correction for the cell's size, mostly for the ions' polarisation beyond it. The motion and its forces are only those within the cell. By the forces that set off that motion, the phonons' mean energy is 78 meV, and so the Huang–Rhys factor is 18. That makes the band 0.77 eV wide at half its height in the cold, and 0.81 eV at 300 K. The two states' parabolas cross 0.36 eV up, which is the classical barrier to capture without light. Any error in HSE06's gap passes into these energies. This capture is at the level (0/−1), 1.73 eV above the valence-band top and 2.79 eV below the conduction-band bottom. That isn't among the levels above, since the state at a charge of −1 misses being stable by 0.16 eV where it comes nearest. In that state, one O atom nearby moves 1.0 Å, and then has 1 O at 1.44 Å, while one other O atom moves 0.7 Å.", "At a charge of +1 and −1 at least one starting structure didn't settle, or rearranged the whole cell, and is left out. At a charge of −1 or above, the vacancy's holes can bond the anions around it in many ways. So further starting structures brought those anions together, or moved one towards the empty site. The most promising new structures, if any, were also relaxed in r²SCAN, and count where it finds them clearly lower. A still lower one isn't ruled out. That near the valence-band top, and at so high a charge, (+3/+2) may not lie in the gap at all, given the error of the correction for the cell's size.", "Another form of this crystal is 4 meV per atom lower, so this one may be unstable to a distortion that this supercell can't hold."], "on_the_method": {"known_error": "This sort of defect wasn't checked systematically, but donors' levels deeper than 0.1 eV were 0.4 eV from measured ones on average, and anion vacancies' 0.6 eV; formation energies were 0.5 eV off for Schottky and Frenkel pairs, nearly all in halides, and a like calculation of neutral oxygen vacancies was 0.8 eV off."}}, "run_times": {"this_property": ["Our DFT code, r²SCAN single point (76 atoms, 16 k-points): 23 s on 16 vCPUs (AMD EPYC).", "Our DFT code, HSE06 single point with band energies (76 atoms, 9 k-points, bands at 4 k-points): 12 min on 32 vCPUs (AMD EPYC).", "Our DFT code, r²SCAN single point with band energies (76 atoms, 30 k-points, bands at 4 k-points): 50 s on 16 vCPUs (AMD EPYC).", "Our DFT code, r²SCAN DFPT Γ-point phonons, permittivity and Born charges with their ground state (76 atoms, 16 k-points, further k-points of its own for the field's response): 90 min on 16 vCPUs (AMD EPYC).", "pydefect, finite-size charge corrections, 82 runs: 3 to 10 s each on 4 vCPUs, summing to 5.7 min.", "Its runs, timed or not, include those on the perfect crystal, and any on an element, but not those behind its hull of competing phases."]}}